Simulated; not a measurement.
{"formula": "Rb2CeO3", "space_group": "C2/m", "property": "phonon spectrum", "method": {"name": "harmonic phonons by finite displacements in r²SCAN", "program": "The DFT code for the forces and phonopy 4.13 for the interpolation, with our own scripts for the force constants and sums", "known_error": "In our tests of r²SCAN on insulators without moments, the highest optical frequency at Γ, without any longitudinal shift, was typically 1.3% from the measured one (91 crystals) and the entropy at 298 K 1.2% (62), with nine in ten within about 6 and 4%, but one soft polar mode was 30% too low."}, "notes": ["The force constants are from frozen waves at 6 distinct wavevectors, on a superlattice that is at least 12 Å across.", "The LO–TO splitting is from Born charges and ε∞ found by perturbation theory with r²SCAN.", "The sums over the modes are given whether or not the crystal survives to each temperature, and leave out anharmonicity and thermal expansion.", "An instability between the calculated wavevectors could be missed, as could a weak one to a uniform strain.", "The Debye temperature is that of a Debye spectrum with the same mean frequency, and can lie far from the usual one, which rests on the sound waves.", "The dispersion's lines are in the reciprocal axes of the conventional cell, and run from Γ up to the wave that doubles the primitive cell. A point with * is interpolated, which is least sure for the lowest branches, and can make a real mode imaginary. At ζ = 0 the longitudinal modes have their shift for that direction.", "Wavevectors q are in the reciprocal axes of the conventional cell. After ≡ comes the shortest equivalent one.", "The remaining notes are on the crystal's structure and ground state.", "The gap in r²SCAN is typically 20 to 30% too narrow, by our tests."], "caution": "The crystal's structure or ground state is in some doubt; see the notes after the results.", "values": {"has_imaginary_modes": false, "highest_frequency_cm-1": 520, "optical_frequencies_at_gamma_cm-1": [31, 49, 60, 62, 82, 90, 94, 112, 112, 121, 137, 139, 145, 187, 189, 194, 196, 222, 226, 246, 255, 264, 286, 287, 292, 295, 303, 314, 336, 377, 384, 490, 515], "frequencies_at_zone_boundary_cm-1": {"q = (0, 0, 1/2)": [27, 34, 41, 47, 62, 67, 78, 80, 89, 101, 107, 119, 120, 132, 137, 140, 185, 191, 192, 197, 223, 224, 246, 252, 268, 286, 287, 291, 296, 297, 321, 376, 385, 465, 492, 515], "q = (1, 0, 0) ≡ (0, 1, 0)": [36, 43, 50, 53, 60, 76, 76, 85, 91, 98, 105, 106, 112, 132, 144, 148, 165, 190, 196, 206, 219, 226, 251, 258, 269, 273, 300, 311, 312, 325, 353, 377, 405, 432, 505, 518], "q = (1/2, 1/2, 0)": [38, 47, 55, 62, 66, 72, 81, 85, 92, 107, 109, 111, 115, 120, 136, 150, 165, 193, 202, 205, 214, 219, 254, 261, 272, 275, 291, 309, 315, 337, 349, 388, 404, 419, 503, 515], "q = (1/2, 1/2, 1/2)": [39, 46, 57, 68, 70, 73, 77, 83, 88, 89, 103, 113, 119, 123, 132, 153, 166, 194, 201, 206, 213, 222, 251, 260, 265, 277, 294, 307, 324, 353, 356, 363, 405, 406, 501, 517], "q = (1, 0, 1/2) ≡ (0, 1, 1/2)": [43, 44, 58, 63, 68, 78, 83, 84, 101, 107, 110, 110, 113, 114, 120, 151, 167, 190, 196, 205, 214, 224, 249, 264, 269, 273, 287, 313, 346, 348, 351, 382, 383, 402, 501, 513]}, "dispersion_cm-1": {"(ζ, 0, 0)": {"ζ = 0": [0, 0, 0, 35, 49, 60, 62, 82, 90, 94, 112, 112, 121, 137, 139, 146, 187, 194, 196, 222, 226, 246, 255, 264, 284, 286, 287, 295, 299, 314, 331, 377, 384, 480, 490, 515], "ζ = 1/2*": [39, 44, 58, 58, 68, 74, 74, 88, 98, 103, 109, 113, 115, 118, 127, 150, 170, 182, 196, 216, 217, 226, 256, 261, 268, 278, 292, 302, 315, 336, 359, 387, 392, 426, 505, 512], "ζ = 1": [36, 43, 50, 53, 60, 76, 76, 85, 91, 98, 105, 106, 112, 132, 144, 148, 165, 190, 196, 206, 219, 226, 251, 258, 269, 273, 300, 311, 312, 325, 353, 377, 405, 432, 505, 518]}, "(0, ζ, 0)": {"ζ = 0": [0, 0, 0, 31, 49, 61, 62, 82, 91, 94, 112, 112, 121, 138, 139, 145, 187, 189, 194, 222, 226, 246, 255, 264, 282, 287, 292, 295, 303, 311, 336, 377, 384, 482, 490, 515], "ζ = 1/2*": [27, 29, 43, 51, 57, 60, 78, 86, 88, 92, 100, 113, 121, 121, 135, 144, 181, 188, 208, 209, 220, 238, 259, 261, 266, 278, 299, 302, 303, 332, 341, 377, 389, 457, 502, 517], "ζ = 1": [36, 43, 50, 53, 60, 76, 76, 85, 91, 98, 105, 106, 112, 132, 144, 148, 165, 190, 196, 206, 219, 226, 251, 258, 269, 273, 300, 311, 312, 325, 353, 377, 405, 432, 505, 518]}, "(0, 0, ζ)": {"ζ = 0": [0, 0, 0, 31, 60, 60, 62, 83, 90, 94, 112, 114, 121, 137, 141, 167, 187, 189, 194, 196, 222, 226, 246, 256, 264, 286, 287, 292, 295, 303, 314, 377, 384, 466, 490, 515], "ζ = 1/4*": [21, 21, 34, 54, 55, 63, 63, 82, 85, 100, 106, 115, 121, 137, 140, 155, 186, 189, 192, 197, 223, 224, 246, 254, 272, 277, 287, 290, 295, 308, 315, 377, 385, 465, 491, 515], "ζ = 1/2": [27, 34, 41, 47, 62, 67, 78, 80, 89, 101, 107, 119, 120, 132, 137, 140, 185, 191, 192, 197, 223, 224, 246, 252, 268, 286, 287, 291, 296, 297, 321, 376, 385, 465, 492, 515]}}, "density_of_states": {"bin_width_cm-1": 40, "percent_of_modes": [3, 16, 17, 8, 7, 10, 11, 8, 6, 6, 2, 1, 6, 0]}, "mean_frequency_cm-1": 208, "mean_frequency_by_element_cm-1": {"Rb": 91, "Ce": 155, "O": 304}, "debye_temperature_of_the_mean_frequency_K": 399, "widest_gap_cm-1": 7, "branch_groups": [{"branches": 34, "range_cm-1": [0, 482], "kinetic_energy_percent": {"O": 47, "Rb": 35, "Ce": 18}}, {"branches": 2, "range_cm-1": [489, 520], "kinetic_energy_percent": {"O": 97}}], "zero_point_energy_meV_per_atom": 38.7, "vibrational_free_energy_meV_per_atom": {"50 K": 38, "100 K": 34, "200 K": 15, "298 K": -13, "600 K": -142, "1000 K": -371}, "vibrational_entropy_J_per_K_mol_atoms": {"50 K": 4.5, "100 K": 11.7, "200 K": 23.5, "298 K": 32.0, "600 K": 48.5, "1000 K": 61.0}, "isochoric_heat_capacity_J_per_K_mol_atoms": {"50 K": 7.3, "100 K": 13.7, "200 K": 20.1, "298 K": 22.4, "600 K": 24.2, "1000 K": 24.7}, "isochoric_specific_heat_at_298_K_J_per_g_K": 0.375, "mean_on_site_force_constant_N_per_m": {"Rb": 52, "Ce": 265, "O": 98}, "rms_displacement_along_one_axis_at_298_K_Å": {"Rb": 0.141, "Ce": 0.081, "O": 0.106}, "rms_displacement_along_one_axis_at_0_K_Å": {"Rb": 0.052, "Ce": 0.033, "O": 0.064}, "rms_displacement_by_axis_at_298_K_Å": {"Rb": {"a": 0.154, "b": 0.128, "c": 0.146}, "Ce": {"a": 0.075, "b": 0.075, "c": 0.09}, "O": {"a": 0.11, "b": 0.109, "c": 0.102}}}, "structure": {"cell": {"a": 6.376, "b": 10.998, "c": 6.913, "beta": 108.3}, "sites": [["Rb", "2a", 0, 0, 0], ["Rb", "2d", 0, 0.5, 0.5], ["Rb", "4g", 0, 0.3446, 0], ["Ce", "4h", 0, 0.1671, 0.5], ["O", "4i", 0.1664, 0, 0.6838], ["O", "8j", 0.2354, 0.1993, 0.3127]], "relaxed_in": "r²SCAN", "starting_structure": "a calculated one from the Materials Project"}, "ground_state": {"method": "r²SCAN", "program": "dft", "energy_above_hull_meV_per_atom": 0, "magnetic_order": "none"}, "notes_on_the_results": {"notes": ["The optical frequencies at Γ are without the shift of the longitudinal modes, which takes none above the highest.", "The zone's boundary is listed only where a wave doubles the cell. The softest mode there has 100% of its kinetic energy on Rb, and moves the atoms mostly along a. Rb moves furthest.", "The remaining notes are on the crystal's structure and ground state.", "Only estimates put some other structures of this formula higher, so one may still be lower. They rest partly on a stored DFT result in the DFT code's r²SCAN+rVV10, shifted by a fit to the scale of the DFT code's r²SCAN, and partly on structures that a learned potential relaxed, and DFT didn't."]}, "run_times": {"this_property": ["r²SCAN single point (12 atoms, 128 k-points): 30 s on 4 vCPUs (Intel Xeon).", "r²SCAN single point, 98 runs: from 6 s (12 atoms, 128 k-points) to 61 s (24 atoms, 64 k-points) on 16 vCPUs, summing to 49 min.", "r²SCAN DFPT permittivity and Born charges with their ground state (12 atoms, 84 k-points, 192-point k-mesh for the field's response in a reduced basis, 320-point k-mesh for the sum of the electric susceptibility): 4.1 min on 16 vCPUs (Intel Xeon).", "phonopy, phonon spectrum and thermal properties from given force constants (12 atoms): 8 s on 4 vCPUs (Intel Xeon).", "phonopy, phonon density of states from given force constants (12 atoms): 3 s on 4 vCPUs (Intel Xeon).", "phonopy, phonon dispersion from given force constants (12 atoms): 1 s on 4 vCPUs (Intel Xeon).", "Together these used 14 vCPU-hours."]}}